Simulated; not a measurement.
{"formula": "Ti4Al", "space_group": "Imma", "property": "magnetic ground state among collinear orders", "method": {"name": "r²SCAN", "program": "dft", "known_error": "On metals with no moment on V to Ni or in an f shell in our tests, it told rightly whether a magnet has a net moment or is an antiferromagnet in 4 of 7, gave moments to 7 of 18 that have no magnetic order, and made weak magnets' moments several times too large. Its competing phases and elements may have used any of our builds. Put on one zero, their energies agreed within 0.13 meV per atom in nine of ten, but about one magnetic run in fifty ended in another state."}, "notes": ["The moments are spins alone, and a site's is that within a sphere whose radius is about 0.4 of its atom's shortest bond.", "A label such as Ti1 counts that element's sites, in the structure's order.", "r²SCAN can give a metal moments that are too large, or that the real one lacks, and can choose the wrong order."], "caution": "Some of these results are doubtful; see the notes after them.", "structure": {"cell": {"a": 4.501, "b": 5.559, "c": 13.465}, "sites": [["Ti", "4a", 0, 0, 0], ["Ti", "4e", 0, 0.25, 0.3972], ["Ti", "8h", 0, 0.0003, 0.1998], ["Al", "4e", 0, 0.25, 0.6106]], "relaxed_in": "r²SCAN", "starting_structure": "a calculated one from the Alexandria database"}, "values": {"magnetic_order": "antiferromagnetic", "kind_of_order_is_decided_in_this_method": true, "net_moment_μB_per_formula_unit": 0.0, "site_moments_μB": {"Ti1": [0.96, -0.96], "Ti3": [0.64, -0.64]}, "list_of_orders": [{"order": "the ground state's order (spins opposed in all of the Ti3–Ti3 pairs at 2.62 Å, all of the Ti1–Ti3 pairs at 2.72 Å and none of the Ti1–Ti1 pairs at 2.77 Å)", "energy_meV_per_magnetic_atom": -17.2}, {"order": "spins opposed in all of the Ti3–Ti3 pairs at 2.62 Å, half of the Ti1–Ti3 pairs at 2.72 Å and none of the Ti1–Ti1 pairs at 2.77 Å", "energy_meV_per_magnetic_atom": -5.2}, {"order": "spins opposed in all of the Ti3–Ti3 pairs at 2.62 Å, half of the Ti1–Ti3 pairs at 2.72 Å and all of the Ti1–Ti1 pairs at 2.77 Å", "energy_meV_per_magnetic_atom": -0.4}, {"order": "spins opposed in none of the Ti3–Ti3 pairs at 2.62 Å, all of the Ti1–Ti3 pairs at 2.72 Å and none of the Ti1–Ti1 pairs at 2.77 Å", "energy_meV_per_magnetic_atom": 0}]}, "ground_state": {"method": "r²SCAN", "program": "dft", "energy_above_hull_meV_per_atom": 47}, "notes_on_the_results": {"notes": ["By their coarse meshes of k-points, the list's energies can be several meV off.", "Spins are opposed in all of the Ti3–Ti3 pairs at 2.63 Å and in all of the Ti1–Ti3 pairs at 2.69 Å. The spins form alternating (001) layers, 1.4 to 2.7 Å apart.", "This is the lowest state found from 57 collinear starts. The list's distances and energies, per magnetic atom, are from rougher runs with fewer k-points, on the structure relaxed from parallel spins. With the two compared states relaxed and with the full k-points, this state lies 20 meV per magnetic atom below the state that parallel spins led to. Some spins of a parallel start turned over by themselves, so there is no relaxed parallel state to compare with. One of the rougher runs did end with its spins parallel, at +20 on the list's scale. The list leaves out further states, from +2.7 up. The atoms that count as magnetic here are 3/4 of the Ti."]}}